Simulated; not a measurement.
{"title": "the dangling bond of (*Si)₂(*SiCl)Si• taking F from PF₅, on Si(100)-(2×1), with one Cl on each dimer atom", "sort": "a dangling bond's halogenation", "process": "chemical etching, by neutral molecules or atoms in a vacuum, with no ions, light or solvent", "equation": "(*Si)₂(*SiCl)Si• + PF₅(g) → (*Si)₂(*SiCl)SiF + PF₄(g)", "notation": "A star marks an atom that is bound to the rest of the solid, a dot a dangling bond, and (g) one molecule or atom in the gas.", "surface": "Si(100)-(2×1), with one Cl on each dimer atom. On the reacting Si atom, Cl was taken off, which leaves a dangling bond.", "molecules": ["PF₅, phosphorus pentafluoride"], "series": [{"series": "A dangling bond takes a halogen from a molecule (the surface: Si(100)-(2×1), with one Cl on each dimer atom; the site: 1; the atom's end groups: none; the atom's bonds to the solid: 3)", "what_changes": "the etchant", "here": "PF₅"}, {"series": "A dangling bond takes a halogen from a molecule (the etchant: PF₅; the atom's end groups: none; the atom's bonds to the solid: 3)", "what_changes": "the surface and its site", "here": "Si(100)-(2×1), with one Cl on each dimer atom; site 1; (*Si)₂(*SiCl)Si"}], "method": {"slab": "The slab was cut from the bulk crystal, with 7 atomic layers and an H-capped back. The lowest 2 layers and their H are held. For this record DFT relaxed all but the 32 held atoms of the slab's 79 (Si₅₆H₁₆Cl₇), in a periodic cell of 10.87 by 10.87 Å at 90° (1.18 nm²) that is 27.5 Å high. The cell's sides and the held atoms' places were set beforehand, with our DFT code, another plane-wave PAW code.", "dft": "Plane-wave PAW DFT in VASP 6.6.1, with a cutoff of 500 eV, a 2×2 mesh of k-points shifted from Γ by 0.5 and 0.5 of a step, Gaussian smearing of 0.01 eV and a dipole correction. Each gas is one molecule in a box, at the same cutoff. The PAW datasets are VASP's Cl_h, F_GW_new, H_GW, P_h and Si, whose projectors are applied in real space on slabs. Structures were converged on r²SCAN+rVV10's own forces, to 0.03 eV/Å unless a doubt says otherwise, by our optimiser, in which a learned potential only chooses the next point. Each energy is then a single point from a fresh start, with its total moment held at a whole number. Where a closed shell on a slab had orbitals that polarise easily, or a narrow gap, a start with opposed moments was tried too, and a triplet if that won, if the gap was narrow or, in r²SCAN+rVV10, if one atom had filled and empty levels close together. A molecule with a small gap was tried at other total moments. Other methods began from r²SCAN+rVV10's moments, and on a slab kept an open shell's total. The lowest state is given, and that search can miss a lower one. The values in HSE06-D3(BJ), rev-vdW-DF2 and RPBE are such single points on r²SCAN+rVV10's structures, and not those methods' own minima or saddles. RPBE has no dispersion term, so can put a state that dispersion binds, as it does a large adsorbed molecule, far too high. Short launches in RPBE start each run, seed its spins, and print the charges of r²SCAN+rVV10's orbitals, which they then hold still. Their energies and forces, of which VASP can warn, aren't used. HSE06's exact exchange is on VASP's coarser grid (PRECFOCK = Fast), which by an estimate puts about 1% of such cases off by 0.02 to 0.05 eV, or over 10% of a small value.", "search": "Paths were searched with the potential PET-MAD (PET-MAD-S 1.6, learned from r²SCAN without spin), with D3(BJ) added. From 1 choice of reacting atoms it relaxed 112 poses with the bonds half made, tried to climb from 16 of them to saddles, and drove the bonds from 10 other starts, and found 10 paths, repeats included. 3 of the lowest paths were then tried in DFT. The record gives one that runs downhill from the gas if there is one, and otherwise the lowest, preferring those without side reactions. Each saddle has a negative curvature in DFT, and was followed down on both sides. A lower path, or another reaction altogether, may exist. Any barrier between the gas and the path's start wasn't searched for in DFT. Beside those counts, a second search from 36 new starts, with another learned potential, offered DFT two further paths. The lowest product was also sought by a second search, from new starts.", "clusters": "A value “on a cluster” is the slab's in HSE06-D3(BJ), plus the named method's less HSE06-D3(BJ)'s on H9F5PSi4, which is cut from each structure around the reacting atoms, with H on its 9 cut bonds. A gas is its own cluster. Those runs are PySCF's, all-electron and scalar-relativistic (X2C), with density fitting and no counterpoise correction. The functionals are in x2c-TZVPPall with added diffuse functions, and the VV10 and rVV10 terms are evaluated on densities that were converged without them. Whatever the cluster leaves out, such as most of a molecule's binding by dispersion, stays the hybrid's. As a test of the cut, the change from r²SCAN+rVV10 to HSE06-D3(BJ) in the barrier differs by 0.09 eV between cluster and slab, or 11% of that value. In six steps of deposition, ωB97M-V's values on a cluster lay a mean 0.07 eV (6%) from its values on the whole slab in our DFT code, mostly binding more, and 0.19 eV (25%) for one adsorption.", "zero_point_terms": "They are harmonic, from the vibrations of 10 atoms at and around the reacting bonds, with all the others held. DFT's are from central differences of 0.03 Å, which soften the turning of an X–H, so that a free H₂'s or HF's reads up to about 200i cm⁻¹. "}, "known_errors": ["For five abstractions of H from silanes and germane by H or Br atoms in the gas, whose measured activation energies are 0.03 to 0.22 eV, r²SCAN+rVV10 and HSE06-D3(BJ) gave no barrier, and CCSD(T) on r²SCAN+rVV10's paths was 67% too low, so all missed our mark. These checks, and any counts of repeated searches, are from calculations in our DFT code, another code. The quickest 26 of 28 steps that were searched afresh in both codes had the same sort of outcome, though in one a search found only a part of the path. Their r²SCAN+rVV10 barriers and other energies differed by a mean 0.018 eV (under 2%), and by at most 0.05 eV but for two reaction energies (0.13 and 0.28 eV), whose searches probably found different products. The other 2 weren't compared.", "In a random 44 steps with a whole barrier, a harder search from another seed moved that by a mean 0.04 eV (3%), and lowered no highest saddle by over 0.05 eV, but in two it found only a barrier 0.3 or 0.5 eV (5 or 48%) higher. Of eight with a partial or stray path, it lowered one by 1.05 eV (75% of those barriers' mean). Of 11 with no barrier, it gave a saddle in one. ", "Energies are electronic ones, extrapolated to no smearing, with no zero-point, thermal or entropy terms and no spin–orbit coupling. They hold for this slab and coverage, and the slab's size wasn't varied for this case."], "doubts": ["Semilocal DFT spreads an unpaired electron too widely, which usually lowers a radical's barriers, and can remove them."], "reacting_bonds": {"mechanism_searched": "The reacting Si atom takes F from the molecule, whose rest leaves as a radical.", "site_and_mechanism": "directly", "bonds_to_form": ["Si49–F81"], "bonds_to_break": ["F81–P80"]}, "outcome": "One saddle was found on the path.", "values": [{"quantity": "barrier", "definition": "The energy of the saddle less that of the path's start.", "eV": {"r²SCAN+rVV10": 0.86, "HSE06-D3(BJ)": 1.1, "rev-vdW-DF2": 0.62, "RPBE": 0.86, "ωB97M-V on a cluster": 1.23}, "agreement": "The slab's 3 methods with dispersion span 0.48 eV, or 56% of r²SCAN+rVV10's value.", "zero_point_term_to_add_eV": {"r²SCAN+rVV10": -0.07}}, {"quantity": "saddle's energy from the gas", "definition": "The energy of the saddle less that of the reactants apart. It's negative where the saddle lies below the gas's level.", "eV": {"r²SCAN+rVV10": 0.63, "HSE06-D3(BJ)": 0.84, "rev-vdW-DF2": 0.41, "RPBE": 0.97, "ωB97M-V on a cluster": 1.0}, "agreement": "The slab's 3 methods with dispersion agree on the sign, and span 0.43 eV, or 68% of r²SCAN+rVV10's value. RPBE, without dispersion, has the same sign as r²SCAN+rVV10.", "zero_point_term_to_add_eV": {"r²SCAN+rVV10": -0.06}}, {"quantity": "reverse barrier", "definition": "The energy of the saddle less that of the path's end.", "eV": {"r²SCAN+rVV10": 1.08, "HSE06-D3(BJ)": 1.2, "rev-vdW-DF2": 0.96, "RPBE": 1.28, "ωB97M-V on a cluster": 1.41}, "agreement": "The slab's 3 methods with dispersion span 0.24 eV, or 22% of r²SCAN+rVV10's value.", "zero_point_term_to_add_eV": {"r²SCAN+rVV10": -0.02}}, {"quantity": "largest rise", "definition": "Each method's own largest rise from one state to a later one, between the reactants and the products, among the states that it calculated. In r²SCAN+rVV10 it's from the path's start to the saddle.", "eV": {"r²SCAN+rVV10": 0.86, "HSE06-D3(BJ)": 1.1, "rev-vdW-DF2": 0.62, "RPBE": 0.97, "ωB97M-V on a cluster": 1.23}, "agreement": "The slab's 3 methods with dispersion span 0.48 eV, or 56% of r²SCAN+rVV10's value.", "zero_point_term_to_add_eV": {"r²SCAN+rVV10": -0.07}}, {"quantity": "adsorption energy", "definition": "The energy of the path's start less that of the reactants apart. It's negative where the gas binds, before it reacts. Only places near the reacting sites were searched.", "eV": {"r²SCAN+rVV10": -0.23, "HSE06-D3(BJ)": -0.25, "rev-vdW-DF2": -0.21, "RPBE": 0.11, "ωB97M-V on a cluster": -0.23}, "agreement": "The slab's 3 methods with dispersion agree on the sign, and span 0.04 eV, or 17% of r²SCAN+rVV10's value. RPBE, without dispersion, has the opposite sign to r²SCAN+rVV10.", "zero_point_term_to_add_eV": {"r²SCAN+rVV10": 0.0}}, {"quantity": "reaction energy", "definition": "The energy of the products apart less that of the reactants apart. It's negative where the step releases energy. The surface after was relaxed from this path's end, and may not be in its lowest form.", "eV": {"r²SCAN+rVV10": -0.18, "HSE06-D3(BJ)": -0.1, "rev-vdW-DF2": -0.32, "RPBE": -0.39, "ωB97M-V on a cluster": -0.15}, "agreement": "The slab's 3 methods with dispersion agree on the sign, and span 0.22 eV, or 122% of r²SCAN+rVV10's value. RPBE, without dispersion, has the same sign as r²SCAN+rVV10.", "zero_point_term_to_add_eV": {"r²SCAN+rVV10": -0.06}}, {"quantity": "reaction energy before anything leaves", "definition": "The energy of the path's end less that of the reactants apart.", "eV": {"r²SCAN+rVV10": -0.45, "HSE06-D3(BJ)": -0.36, "rev-vdW-DF2": -0.55, "RPBE": -0.31, "ωB97M-V on a cluster": -0.41}, "agreement": "The slab's 3 methods with dispersion agree on the sign, and span 0.19 eV, or 42% of r²SCAN+rVV10's value. RPBE, without dispersion, has the same sign as r²SCAN+rVV10.", "zero_point_term_to_add_eV": {"r²SCAN+rVV10": -0.04}}, {"quantity": "desorption energy of what leaves", "definition": "The energy of the products apart less that of the path's end. It includes the surface's relaxation afterwards, and no barrier to it was searched for.", "eV": {"r²SCAN+rVV10": 0.27, "HSE06-D3(BJ)": 0.26, "rev-vdW-DF2": 0.24, "RPBE": -0.08, "ωB97M-V on a cluster": 0.26}, "agreement": "The slab's 3 methods with dispersion agree on the sign, and span 0.03 eV, or 11% of r²SCAN+rVV10's value. RPBE, without dispersion, has the opposite sign to r²SCAN+rVV10.", "zero_point_term_to_add_eV": {"r²SCAN+rVV10": -0.01}}], "rate_constants": {"about": "log₁₀ of rates in s⁻¹ over one saddle at one site, by harmonic transition-state theory. Each takes its method's energies, and r²SCAN+rVV10's quantum vibrations of the atoms that the zero-point terms cover, with those under 50 cm⁻¹ raised to that. The spread is that of the methods with dispersion. It isn't the whole error, since tunnelling, other paths, anharmonic motion and the other atoms' entropy are left out. None is given where a barrier is too low for the theory, or from a molecule that the method binds by under 3kT. They haven't been checked against measurements, and aren't rates of growth or etching.", "tables": [{"of": "From the gas over the saddle. It's for a free site and an ideal gas at 1 Torr, and holds while adsorbed molecules mostly desorb again. None is given where they would mostly fill the site.", "rates": [{"celsius": 25, "log10_per_second": {"r²SCAN+rVV10": -8.2, "HSE06-D3(BJ)": -11.7, "rev-vdW-DF2": -4.4, "RPBE": -13.9, "ωB97M-V on a cluster": -14.4}, "spread_in_decades": 10.0}, {"celsius": 250, "log10_per_second": {"r²SCAN+rVV10": -3.4, "HSE06-D3(BJ)": -5.4, "rev-vdW-DF2": -1.2, "RPBE": -6.7, "ωB97M-V on a cluster": -7.0}, "spread_in_decades": 5.8}, {"celsius": 600, "log10_per_second": {"r²SCAN+rVV10": -0.6, "HSE06-D3(BJ)": -1.8, "rev-vdW-DF2": 0.7, "RPBE": -2.6, "ωB97M-V on a cluster": -2.8}, "spread_in_decades": 3.5}]}, {"of": "From the path's start over the saddle. The molecule can desorb instead, so this doesn't rank gases by how readily they react.", "rates": [{"celsius": 25, "log10_per_second": {"r²SCAN+rVV10": -0.8, "HSE06-D3(BJ)": -4.8, "rev-vdW-DF2": 3.3, "RPBE": null, "ωB97M-V on a cluster": -7.1}, "spread_in_decades": 10.4}, {"celsius": 250, "log10_per_second": {"r²SCAN+rVV10": 5.2, "HSE06-D3(BJ)": 2.9, "rev-vdW-DF2": 7.5, "RPBE": null, "ωB97M-V on a cluster": 1.6}, "spread_in_decades": 5.9}, {"celsius": 600, "log10_per_second": {"r²SCAN+rVV10": null, "HSE06-D3(BJ)": 7.0, "rev-vdW-DF2": null, "RPBE": null, "ωB97M-V on a cluster": 6.2}}]}, {"of": "Backwards from the path's end over the saddle. The molecule can desorb instead, so this doesn't rank gases by how readily they react.", "rates": [{"celsius": 25, "log10_per_second": {"r²SCAN+rVV10": -5.5, "HSE06-D3(BJ)": -7.6, "rev-vdW-DF2": -3.5, "RPBE": null, "ωB97M-V on a cluster": -11.0}, "spread_in_decades": 7.5}, {"celsius": 250, "log10_per_second": {"r²SCAN+rVV10": 2.3, "HSE06-D3(BJ)": 1.1, "rev-vdW-DF2": 3.5, "RPBE": null, "ωB97M-V on a cluster": -0.9}, "spread_in_decades": 4.4}, {"celsius": 600, "log10_per_second": {"r²SCAN+rVV10": 6.5, "HSE06-D3(BJ)": 5.7, "rev-vdW-DF2": null, "RPBE": null, "ωB97M-V on a cluster": 4.6}}]}]}, "notes": ["A separate search over sites and conformers found no product of this equation alone that lies more than 0.05 eV below this path's."], "states": {"about": "All of these are r²SCAN+rVV10's, unless a key names another method. An atom's number is its place in the cell, and a bonded neighbour is any atom within about 1.3 times the sum of the covalent radii, which at a saddle can be a mere contact. Energies count from the surface before the step, with any arriving gas far away. An imaginary wavenumber is from DFT's curvature along a direction that the optimiser's model gave, so its size is roughly a lower limit. An atom's moment is that within its Voronoi cell. A slab's gap and edges are those of the whole thin slab at its k-points, surface states and underside included, so they aren't the material's own. Those points omit Γ, so they can overstate even the slab's gap, and serve only to compare states. Where a molecule has no bound empty level, its LUMO is a state of its box. The dipole is the whole cell's, and is positive where its positive end is on top. Bader's charges are left out where their basins were doubtful, and on a slab with covalent bonds between like atoms, where their signs can mislead. Hirshfeld's are on another scale, and are usually several times smaller. ", "in_order": [{"state": "the surface before the step", "is": "a minimum", "bonded_neighbours_Å": {"Si49": "Si48 2.34, Si41 2.34, Si52 2.40"}, "hirshfeld_charges_e": {"Si49": 0.04}, "moments_muB": {"cell": 1.0, "Si49": 0.67}, "gap_eV": {"r²SCAN+rVV10": 1.12, "HSE06-D3(BJ)": 1.48}, "band_edges_from_the_vacuum_eV": {"r²SCAN+rVV10": {"highest_filled": -6.07, "lowest_empty": -4.94}, "HSE06-D3(BJ)": {"highest_filled": -6.32, "lowest_empty": -4.84}}, "dipole_e_Å": -0.61}, {"state": "the arriving gas", "is": "a molecule of PF₅", "lengths_Å": {"F81–P80": 1.54}, "bonded_neighbours_Å": {"P80": "F81 1.54, F84 1.54, F83 1.54, F85 1.58, F82 1.58", "F81": "P80 1.54"}, "hirshfeld_charges_e": {"P80": 0.65, "F81": -0.1}, "homo_lumo_gap_eV": {"r²SCAN+rVV10": 9.72, "HSE06-D3(BJ)": 10.9}}, {"state": "the path's start", "is": "a minimum", "energy_eV": -0.23, "lengths_Å": {"Si49–F81": 3.21, "F81–P80": 1.59}, "bonded_neighbours_Å": {"Si49": "Si48 2.34, Si41 2.34, Si52 2.39", "P80": "F82 1.54, F85 1.54, F83 1.54, F84 1.58, F81 1.59", "F81": "P80 1.59"}, "hirshfeld_charges_e": {"Si49": 0.04, "P80": 0.64, "F81": -0.17}, "moments_muB": {"cell": 1.0, "Si49": 0.62}, "gap_eV": {"r²SCAN+rVV10": 1.07, "HSE06-D3(BJ)": 1.43}, "dipole_e_Å": -0.58}, {"state": "the saddle", "is": "a saddle", "energy_eV": 0.63, "lengths_Å": {"Si49–F81": 2.0, "F81–P80": 1.81}, "angles_deg": {"P80–F81–Si49": 153}, "imaginary_wavenumber_per_cm": 506, "bonded_neighbours_Å": {"Si49": "F81 2.00, Si41 2.33, Si48 2.33, Si52 2.39", "P80": "F83 1.53, F84 1.56, F82 1.58, F85 1.58, F81 1.81", "F81": "P80 1.81, Si49 2.00"}, "hirshfeld_charges_e": {"Si49": 0.1, "P80": 0.58, "F81": -0.13}, "moments_muB": {"cell": 1.0, "Si49": 0.28, "P80": 0.23}, "gap_eV": {"r²SCAN+rVV10": 0.42, "HSE06-D3(BJ)": 0.63}, "dipole_e_Å": -0.58}, {"state": "the path's end", "is": "a minimum", "energy_eV": -0.45, "lengths_Å": {"Si49–F81": 1.61, "F81–P80": 2.81}, "bonded_neighbours_Å": {"Si49": "F81 1.61, Si41 2.35, Si48 2.35, Si52 2.42", "P80": "F84 1.55, F83 1.55, F82 1.61, F85 1.61", "F81": "Si49 1.61"}, "hirshfeld_charges_e": {"Si49": 0.18, "P80": 0.52, "F81": -0.18}, "moments_muB": {"cell": 1.0, "P80": 0.59, "F82": 0.16, "F85": 0.16}, "gap_eV": {"r²SCAN+rVV10": 1.5, "HSE06-D3(BJ)": 1.94}, "dipole_e_Å": -0.77}, {"state": "the surface after the step", "is": "a minimum", "lengths_Å": {"Si49–F81": 1.6}, "bonded_neighbours_Å": {"Si49": "F81 1.60, Si41 2.35, Si48 2.35, Si52 2.42", "F81": "Si49 1.60"}, "hirshfeld_charges_e": {"Si49": 0.18, "F81": -0.19}, "gap_eV": {"r²SCAN+rVV10": 1.5, "HSE06-D3(BJ)": 1.95}, "band_edges_from_the_vacuum_eV": {"r²SCAN+rVV10": {"highest_filled": -6.27, "lowest_empty": -4.77}, "HSE06-D3(BJ)": {"highest_filled": -6.61, "lowest_empty": -4.66}}, "dipole_e_Å": -0.68}, {"state": "the leaving gas", "is": "a molecule of PF₄", "bonded_neighbours_Å": {"P80": "F83 1.55, F84 1.55, F82 1.61, F85 1.61"}, "hirshfeld_charges_e": {"P80": 0.54}, "moments_muB": {"molecule": 1.0, "P80": 0.6, "F82": 0.17, "F85": 0.17}, "homo_lumo_gap_eV": {"r²SCAN+rVV10": 2.86, "HSE06-D3(BJ)": 3.7}}]}, "structures": {"about": "Positions in Å of the reacting groups and the atoms that hold them, with the vacuum along +z. The minima and saddles are r²SCAN+rVV10's. The slab is periodic in its plane, so two bonded atoms may be printed a cell apart.", "the path's start": "Si41 4.14 6.73 13.72; Si48 1.42 4.01 13.71; Si49 3.24 4.92 14.88; Si52 4.93 3.23 14.92; P80 2.65 5.55 19.11; F81 2.69 6.31 17.71; F82 3.95 6.26 19.53; F83 2.73 4.20 18.37; F84 2.60 4.79 20.49; F85 1.28 6.19 19.41", "the saddle": "Si41 4.14 6.73 13.71; Si48 1.41 4.01 13.72; Si49 3.25 4.90 14.84; Si52 4.94 3.22 14.91; P80 2.76 5.21 18.50; F81 2.85 5.48 16.72; F82 4.32 5.46 18.49; F83 2.74 3.69 18.37; F84 2.69 5.38 20.05; F85 1.22 5.52 18.34", "the path's end": "Si41 4.14 6.73 13.70; Si48 1.42 4.01 13.71; Si49 3.22 4.93 14.90; Si52 4.93 3.22 14.93; P80 2.71 5.25 19.21; F81 2.82 5.34 16.41; F82 4.31 5.40 19.13; F83 2.72 3.76 18.79; F84 2.64 5.18 20.75; F85 1.12 5.42 18.99"}, "run_times": ["search for the step's paths with the learned potential PET-MAD and D3(BJ) (85 atoms): 2,197 s on 16 vCPUs (AMD EPYC).", "starts for a second search with the learned potential PET-MAD and D3(BJ) (85 atoms): 261 s on 8 vCPUs (AMD EPYC).", "searches for saddles and their ends with a learned potential, and not DFT (85 atoms): 49 s on one shared H100.", "single points on a second search's paths with the learned potential PET-MAD and D3(BJ) (85 atoms): 114 s on 4 vCPUs (AMD EPYC).", "search for the lowest product with the learned potential PET-MAD and D3(BJ) (85 atoms): 132 s on 16 vCPUs (AMD EPYC).", "first guesses at the step's saddles with the learned potential PET-MAD and D3(BJ) (85 atoms): 408 s on 16 vCPUs (AMD EPYC).", "relaxations with a learned potential, and not DFT (80 atoms): 10 s on one shared H100.", "checks of the proposed structures with the learned potential PET-MAD and D3(BJ) (85 atoms): 51 s on 8 vCPUs (AMD EPYC).", "single points of a molecule or a capped cluster in HSE06-D3(BJ), ωB97M-V, r²SCAN+rVV10, in a triple-zeta basis, in PySCF, 7 runs (5 to 19 atoms): 47 to 492 s each on 8 vCPUs (AMD EPYC)."]}